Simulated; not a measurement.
{"formula": "Bi2W2O9", "space_group": "Pbcn", "property": "point defect", "of": {"defect": "Sn on Bi's site"}, "method": {"name": "r²SCAN supercell at one k-point, searched from several starting structures in PBEsol, relaxed in VASP, given its energies by single points in our DFT code, corrected for its size, and set against HSE06's band edges", "program": "VASP 6.6.1 for the supercells' structures, with our DFT code for their energies, our DFT code for the band edges and the permittivity, and pydefect 0.10.1 for the correction", "known_error": "Twenty donors' levels were 0.15 eV from measured ones on average, but the seven deeper than 0.1 eV were 0.4 off and the worst 1.4; formation energies were 0.5 eV off for Schottky and Frenkel pairs, nearly all in halides, and a like calculation of neutral oxygen vacancies was 0.8 eV off. All those tests but the oxygen vacancies' had VASP's energies for the supercells, and not our DFT code's. The cells weren't relaxed again in our DFT code, which would usually change the energies only slightly. A capture's relaxation and emission peak are more sensitive to that."}, "notes": ["Charges from +1 to −1 were calculated, in a supercell of 208 atoms whose images lie 10.9 Å apart. There, at one mean-value k-point, away from Γ, VASP relaxed nine defect structures with PBEsol, and then, with r²SCAN, the best at each charge that the defect held. A relaxation stops, often at its first step in the second functional, once it is predicted to gain under 4 meV more in the first or 8 meV in the second, and that gain is counted. One that runs out of steps may have up to 50 meV left. The size correction (after Kumagai and Oba) uses a static permittivity of 31 to 56 by axis. Of two sites it is on the one that is lowest at a charge of −1, by 0.00 eV in PBEsol. Its other charges were started only there, and on another site its levels may differ.", "Only the nearest neighbours are listed, so longer bonds may be left out. In such a compound of Bi and W, HSE06's gap may be too wide as well as too narrow, and the levels' depths err with it. The edges' error also passes into the formation energies of charged states, and of those with a shallow or localised carrier."], "structure": {"cell": {"a": 23.836, "b": 5.436, "c": 5.458}, "sites": [["Bi", "8d", 0.1963, 0.2282, 0.1342], ["W", "8d", 0.0764, 0.2543, 0.6666], ["O", "4c", 0, 0.6911, 0.25], ["O", "8d", 0.0655, 0.0424, 0.4254], ["O", "8d", 0.0879, 0.4694, 0.9937], ["O", "8d", 0.1515, 0.1809, 0.7268], ["O", "8d", 0.2498, 0.012, 0.4141]], "relaxed_in": "r²SCAN", "starting_structure": "a measured one from the Crystallography Open Database"}, "values": {"host_band_gap_eV": 3.57, "stable_charges": [1, -1], "transition_levels": [{"charges": "+1/-1", "above_valence_band_eV": 2.34, "below_conduction_band_eV": 1.23}], "formation_energy_with_fermi_level_at_valence_band_top_eV": {"+1": -1.16, "0": 1.33, "-1": 3.51}, "formation_energy_with_fermi_level_in_mid_gap_eV": 0.63, "growth_for_these_energies": {"favours_the_defect": "most", "chemical_potentials_from_elements_at_0_K_eV": {"Sn": -0.7, "Bi": 0.0}, "in_equilibrium_with": ["elemental Bi", "solid SnO₂ from the Materials Project", "solid W₉O₂₆ (structure by analogy)"]}, "capture_of_a_carrier": {"charge_before": -1, "captures": "hole", "zero_phonon_line_eV": 2.18, "relaxation_energy_eV": 1.06, "mean_phonon_energy_meV": 53, "huang_rhys_factor": 20.2, "classical_barrier_to_nonradiative_capture_eV": 0.3, "emission_peak_if_radiative_eV": 1.12, "emission_width_at_300_K_eV": 0.63}}, "ground_state": {"method": "r²SCAN", "program": "our DFT code", "energy_above_hull_meV_per_atom": 0, "magnetic_order": "none"}, "notes_on_the_results": {"notes": ["Aligned by the mean electrostatic potential, HSE06's valence-band top lies 0.51 eV below r²SCAN's, and its conduction-band bottom 0.33 eV above r²SCAN's, whose gap is 2.73 eV with the supercell's settings. These values leave out spin–orbit coupling, which narrows the ground state's gap by 0.09 eV. Unless it is said below, a deep level stays put while those edges move, so its depth changes by that edge's shift.", "The formation energies and levels are from single points in our DFT code with r²SCAN, at the same k-point, on the structures that VASP relaxed: the perfect cell's and the defect's at charges of +1, 0 and −1. The elements' energies are our DFT code's too, as the chemical potentials are. The structures, the spins, the orbitals that decide which states count and the relaxation that follows a capture are VASP's. So are r²SCAN's own gap and band edges above, and the energy by which the perfect crystal traps a carrier, which therefore compares only roughly with the energies here.", "The level (+1/−1) takes more than one electron at once (negative U), and there the charge 0 lies 0.15 eV higher.", "At a charge of −1, it has 6 O at 2.23 to 2.67 Å, where Bi had 6 O at 2.18 to 2.52 Å. At a charge of +1, it has 6 O at 2.04 to 2.23 Å, where Bi had 6 O at 2.18 to 2.52 Å, and lies 0.4 Å off the site.", "At a charge of −1 the defect can capture a hole from the valence-band top, which frees 2.18 eV. The atoms then move, by 5.0 amu^½ Å in mass-weighted distance, and give 1.06 eV to phonons, so the emission peaks at 1.12 eV. Of that relaxation, 0.15 eV is the correction for the cell's size, mostly for the ions' polarisation beyond it. The motion and its forces are only those within the cell. By the forces that set off that motion, the phonons' mean energy is 53 meV, and so the Huang–Rhys factor is 20. That makes the band 0.56 eV wide at half its height in the cold, and 0.63 eV at 300 K. The two states' parabolas cross 0.30 eV up, which is the classical barrier to capture without light. Any error in HSE06's gap passes into these energies. This capture is at the level (0/−1), 2.18 eV above the valence-band top and 1.38 eV below the conduction-band bottom. That isn't among the levels above, since the state at a charge of 0 misses being stable by 0.15 eV where it comes nearest. In that state, with one unpaired electron and 47% of the atoms' spin on one Sn, it has 6 O at 2.09 to 2.44 Å, where Bi had 6 O at 2.18 to 2.52 Å. Stiff modes rule the phonons' mean energy, so the Huang–Rhys factor is a lower bound. The hole is taken from its band's edge, though by this method it first traps itself in this crystal, by 0.36 eV, which would lower the zero-phonon line by as much. In our tests in GaN, this method's emission peaks were 0.15 to 0.9 eV too low.", "O₂ is taken as no richer than at 1000 K and 1 bar, and all else is at 0 K. With the Fermi level less than 1.16 eV above the valence-band top, or less than 0.05 eV below the conduction-band bottom, its energy is below zero, so it would form until it had pushed the Fermi level back.", "The remaining notes are on the crystal's structure and ground state.", "The crystal's relaxation began in space group Pna2_1 with 52 atoms in the primitive cell, and ended within 0.03 Å of the higher symmetry of space group Pbcn.", "Without spin–orbit coupling, a wide gap in r²SCAN of an oxide of Bi is typically within about 10% of the measured edge of absorption."]}, "run_times": {"this_property": ["Our DFT code, r²SCAN single point, 4 runs: from 45 s (52 atoms, 18 k-points) to 8.2 min (208 atoms, 1 k-point) on 4 vCPUs, summing to 20 min.", "Our DFT code, r²SCAN single point, 2 runs: 35 s (52 atoms, 50 k-points) and 3.0 min (208 atoms, 1 k-point, spin-polarised) on 16 vCPUs.", "Our DFT code, HSE06 single point with band energies (52 atoms, 18 k-points, bands at 4 k-points): 6.8 min on 32 vCPUs (AMD EPYC).", "Our DFT code, r²SCAN single point with band energies (52 atoms, 30 k-points, bands at 4 k-points): 36 s on 16 vCPUs (AMD EPYC).", "Our DFT code, r²SCAN DFPT Γ-point phonons, permittivity and Born charges with their ground state (52 atoms, 24 k-points, further k-points of its own for the field's response): 12 min on 16 vCPUs (AMD EPYC).", "pydefect, finite-size charge corrections, 9 runs: 3 to 5 s each on 4 vCPUs, summing to 34 s.", "Its runs, timed or not, include those on the perfect crystal, and any on an element, but not those behind its hull of competing phases."]}}